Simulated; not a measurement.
{"formula": "V2AuAl", "space_group": "P4/mmm", "property": "magnetic ground state among collinear orders", "method": {"name": "r²SCAN", "program": "dft", "known_error": "On metals of V to Ni other than oxides and halides in our tests, it told rightly whether a magnet has a net moment or is an antiferromagnet in 82 of 96, made strong magnets' net moments 14% too large on average, and gave moments to 13 of 22 that have no magnetic order. Its competing phases and elements may have used any of our builds. Put on one zero, their energies agreed within 0.13 meV per atom in nine of ten, but about one magnetic run in fifty ended in another state."}, "notes": ["The moments are spins alone, and a site's is that within a sphere whose radius is about 0.4 of its atom's shortest bond.", "The values with spin–orbit coupling rest on a further run, with no atom moved and the spins started along c. All the others leave it out.", "Plain r²SCAN's moments in the antiferromagnetic metals that we tested were about right where the measured ones are large, but 1 to 2 μB too high where those are about 2 μB or less. Plain r²SCAN also gives moments, small or large, to many metals that have no magnetic order.", "r²SCAN's large moments on V made several metals' volumes over 5% too large in our tests."], "caution": "Some of these results are doubtful; see the notes after them.", "values": {"magnetic_order": "antiferromagnetic", "kind_of_order_is_decided_in_this_method": true, "net_moment_μB_per_formula_unit": 0.0, "site_moments_μB": {"V": [1.65, -1.65]}, "with_spin_orbit": {"sizes_of_spin_moments_μB": {"V": 1.65}}, "without_it_on_the_same_k_points": {"sizes_of_spin_moments_μB": {"V": 1.66}}, "list_of_orders": [{"order": "the ground state's order (spins opposed in all of the V–V pairs at 2.60 Å and all at 4.26 Å)", "energy_meV_per_magnetic_atom": -194}, {"order": "spins opposed in all of the V–V pairs at 2.60 Å and none at 4.26 Å", "energy_meV_per_magnetic_atom": -172}, {"order": "spins opposed in half of the V–V pairs at 2.60 Å and none at 4.26 Å (1.1 μB on V)", "energy_meV_per_magnetic_atom": -53}, {"order": "spins opposed in half of the V–V pairs at 2.60 Å and all at 4.26 Å (1.0 μB on V)", "energy_meV_per_magnetic_atom": -45}, {"order": "no moments", "energy_meV_per_magnetic_atom": 0}]}, "structure": {"cell": {"a": 3.731, "c": 4.297}, "sites": [["V", "2e", 0, 0.5, 0.5], ["Au", "1a", 0, 0, 0], ["Al", "1c", 0.5, 0.5, 0]], "relaxed_in": "r²SCAN", "starting_structure": "a calculated one from the Alexandria database"}, "ground_state": {"method": "r²SCAN", "program": "dft", "energy_above_hull_meV_per_atom": 0}, "notes_on_the_results": {"notes": ["By their coarse meshes of k-points, the list's energies can be several meV off.", "Spins are opposed in all of the V–V pairs at 2.64 Å and in none at 3.73 Å.", "This is the lowest state found from eight collinear starts. The list's distances and energies, per V, are from rougher runs with fewer k-points, on the structure relaxed from parallel spins. With the two compared states relaxed and with the full k-points, this state lies 211 meV per V below the state without moments. The list leaves out further states, from −1.5 up."]}}